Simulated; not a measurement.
{"series": "A molecule breaks one of a surface atom's bonds (the etchant: X₂; the proton's relay: none; the surface: Si₀.₅Ge₀.₅(100)-(2×1), with one X on each dimer atom; the site: atom 49, (*Si)SiX₃; the bond: to *Si (a back bond); the atom's end groups: X₃; the atom's bonds to the solid: 1; the earlier steps: 2 × X₂)", "what_changes": "the halogen X", "about": "These values are gathered from the members' own records, and the series may have further members that aren't given here. A pair of members is compared in the methods that have both. The methods disagree on it if two put it in opposite orders, each by more than any stated margin, and it's otherwise too close to tell if one is within that margin. Signs are counted likewise. A percentage is null where the mean size is within the margin. Agreement between methods doesn't show that they're right.", "quantities": [{"quantity": "the reaction energy, in eV", "methods_and_checks": ["Plane-wave PAW DFT on slabs in the DFT code, with no zero-point terms. A learned potential proposed the structures, r²SCAN+rVV10 converged them, and any other method is a single point on those. Where 17 saddles from the same search were set against experiments, mostly for small molecules on silicon and metals, r²SCAN+rVV10's energy from the gas was off by 0.38 eV on average (70% of their mean size), and too low in 16. Against seven measured activation energies of eliminations from silanes, halodisilanes and germanes in the gas, r²SCAN+rVV10 with zero-point terms was off by 0.18 eV on average (8%), and missed our mark on the changes between like reactions (0.28 eV off, or about 100% of their mean size). On those molecules ωB97M-V (7%) and CCSD(T) (5%) met our marks. The highest step of one atom's removal didn't predict the measured activation energies of eight whole etches of Si and SiO₂, and missed our mark. Three of those, all by halogens or their atoms, had a stage for which no path to a stable product was found, and the other five were off by 0.8 eV on average (about 80%). RPBE has no dispersion term, so can put a state that dispersion binds, as it does a large adsorbed molecule, far too high. The methods' agreement is therefore also counted without it."], "members": [{"member": "F", "note": "Its own record lists a doubt. A search for the etchant's first reaction there has a record of its own. Earlier steps left its group in a pit, and the value includes the relief of any strain there.", "r²SCAN+rVV10": -7.65, "HSE06-D3(BJ)": -7.54, "rev-vdW-DF2": -7.39, "RPBE": -7.82, "ωB97M-V": -7.66}, {"member": "Cl", "note": "Its own record lists a doubt. A search for the etchant's first reaction there has a record of its own. Earlier steps left its group in a pit, and the value includes the relief of any strain there. Its layer is crowded, and the value includes that strain or its relief.", "r²SCAN+rVV10": -4.55, "HSE06-D3(BJ)": -4.26, "rev-vdW-DF2": -4.17, "RPBE": -5.31, "ωB97M-V": -4.35}], "agreement": {"margin": 0.03, "all methods but RPBE": {"on_each_member's_sign": {"agree": 2, "disagree": 0}, "on_each_pair's_order": {"agree": 1, "disagree": 0}}, "all methods": {"on_each_member's_sign": {"agree": 2, "disagree": 0}, "on_each_pair's_order": {"agree": 1, "disagree": 0}}, "HSE06-D3(BJ) against r²SCAN+rVV10": {"on_each_member's_sign": {"agree": 2, "disagree": 0}, "on_each_pair's_order": {"agree": 1, "disagree": 0}, "mean_difference": 0.2, "mean_absolute_difference_as_percent_of_the_mean_size": 3.3, "mean_absolute_difference_in_changes_between_members_as_percent_of_their_mean_size": 5.8}, "rev-vdW-DF2 against r²SCAN+rVV10": {"on_each_member's_sign": {"agree": 2, "disagree": 0}, "on_each_pair's_order": {"agree": 1, "disagree": 0}, "mean_difference": 0.32, "mean_absolute_difference_as_percent_of_the_mean_size": 5.2, "mean_absolute_difference_in_changes_between_members_as_percent_of_their_mean_size": 3.9}, "ωB97M-V against r²SCAN+rVV10": {"on_each_member's_sign": {"agree": 2, "disagree": 0}, "on_each_pair's_order": {"agree": 1, "disagree": 0}, "mean_difference": 0.095, "mean_absolute_difference_as_percent_of_the_mean_size": 1.7, "mean_absolute_difference_in_changes_between_members_as_percent_of_their_mean_size": 6.8}, "RPBE against r²SCAN+rVV10": {"on_each_member's_sign": {"agree": 2, "disagree": 0}, "on_each_pair's_order": {"agree": 1, "disagree": 0}, "mean_difference": -0.465, "mean_absolute_difference_as_percent_of_the_mean_size": 7.6, "mean_absolute_difference_in_changes_between_members_as_percent_of_their_mean_size": 19.0}}}]}